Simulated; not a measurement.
{"formula": "Y2RuPt", "space_group": "P4/mmm", "property": "plasma frequency and Fermi velocity", "method": {"name": "r²SCAN", "program": "The DFT code and BoltzTraP2 26.3.1", "known_error": "In our tests on 28 metals, its plasma frequencies missed the measured ones by 13% in the median and were mostly too high, most of all in the magnets Fe and FeSn, at 1.7 and 2.6 times the measured."}, "notes": ["BoltzTraP2 interpolated the bands from 1470 irreducible k-points. The sums over the Fermi surface are at 300 K, without spin–orbit coupling. The plasma frequency is Drude's, unscreened. All electrons are taken to have one mean free path λ, which isn't calculated. Correlations that make electrons heavier are left out."], "caution": "The crystal's structure or ground state is in some doubt; see the notes after the results.", "values": {"plasma_frequency_eV": 4.12, "rms_fermi_velocity_1e5_m_per_s": 7.32, "resistivity_times_mean_free_path_1e-16_ohm_m2": 22.3, "lowest_plasma_frequency_eV": 3.47, "highest_plasma_frequency_eV": 5.2, "resistivity_times_mean_free_path_along_best_axis_1e-16_ohm_m2": 14.8, "resistivity_times_mean_free_path_along_worst_axis_1e-16_ohm_m2": 29.8}, "structure": {"cell": {"a": 3.464, "c": 6.753}, "sites": [["Y", "2g", 0, 0, 0.2443], ["Ru", "1c", 0.5, 0.5, 0], ["Pt", "1d", 0.5, 0.5, 0.5]], "relaxed_in": "r²SCAN", "starting_structure": "a calculated one from the Alexandria database"}, "ground_state": {"method": "r²SCAN", "program": "dft", "energy_above_hull_meV_per_atom": 0, "magnetic_order": "none"}, "notes_on_the_results": {"notes": ["The plasma frequency is 3.47 eV in the ab plane and 5.20 along c, with a root mean square of 4.12. On their own k-mesh, these sums have 0.25 states per eV and atom at the Fermi level.", "The resistivity times λ is 29.8 × 10⁻¹⁶ Ω m² in the ab plane and 14.8 along c, with a harmonic mean of 22.3.", "The remaining notes are on the crystal's structure and ground state.", "Learned potentials relaxed some other structures of this formula and put them higher, and DFT didn't calculate them, so one may still be lower."]}, "run_times": {"this_property": ["r²SCAN single point with band energies, 6 runs (4 atoms, 512 k-points): from 9 s (bands at 105 k-points) to 17 s (bands at 581 k-points) on 4 vCPUs (AMD EPYC), summing to 73 s.", "r²SCAN single point with band energies (4 atoms, 512 k-points, bands at 1,470 k-points): 11 s on 16 vCPUs (AMD EPYC).", "BoltzTraP2, band interpolation and Boltzmann transport, 4 runs (4 atoms, 4 bands): from 11 s (243 irreducible k-points) to 27 s (1,470 irreducible k-points) on 4 vCPUs (AMD EPYC), summing to 64 s.", "Together these used 12 vCPU-minutes."]}}